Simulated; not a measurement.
{"formula": "AgUBr6", "space_group": "P-31m", "property": "electric field gradients and quadrupole couplings", "method": {"name": "r²SCAN+rVV10", "program": "dft", "known_error": "In our tests on 74 crystals, none a known magnet or with a U, 83 quadrupole couplings lay typically 10% from the measured ones, but small ones can be far off, and in four salts with nearly degenerate d orbitals Fe's Mössbauer splittings were mostly 1.6 to 3 times too large."}, "notes": ["The gradients are for atoms at rest. Vzz is the tensor's principal value of largest size. A coupling is the size of eQVzz/h, for the isotope's tabulated quadrupole moment Q (Stone, IAEA, INDC(NDS)-0833, 2021).", "Spin–orbit coupling is left out, which can move the gradients at and beside U. In our tests it moved some heavy elements' by next to nothing, and Bi's in Bi₂Se₃ by over half.", "The gradients are those of the magnetic state, whose order, uneven filling of the orbitals or slight distortion can give a site a gradient or an asymmetry that the structure's symmetry forbids. Where it makes a site's atoms differ, the largest is given. An NQR line leaves out the hyperfine field of that order, which would split it.", "The remaining notes are on the crystal's structure and ground state.", "A partly filled 5f shell has several states in r²SCAN, and a calculation can end in one that is up to 0.1 eV per atom above the lowest, with another gap and another ranking of the magnetic orders.", "The ground state's moments on uranium are the spins alone, without the orbital moments that spin–orbit coupling brings. The real moments on uranium, and their order, may be quite different, or they may vanish.", "r²SCAN puts the filled 5f levels of uranium too high and the empty ones too low, so the real gap may be much wider than r²SCAN's, as it was by 1.5 to 2 eV in our tests of three dioxides.", "With spin–orbit coupling a gap in r²SCAN+rVV10 is usually too narrow, so it needn't be nearer the real one than the gap without.", "r²SCAN+rVV10 can choose the wrong magnetic order, or give one to a crystal that really has none."], "caution": "The crystal's structure or ground state is in some doubt; see the notes after the results.", "values": {"sites": {"Ag": {"Vzz_1e21_V_per_m2": 1.19, "asymmetry": 0.01}, "U": {"Vzz_1e21_V_per_m2": null}, "Br": {"Vzz_1e21_V_per_m2": -12.1, "asymmetry": 0.64, "Vzz_axis": "at right angles to c", "isotope": "79Br", "quadrupole_coupling_size_MHz": 90.0, "highest_NQR_line_MHz": 48.0}}}, "structure": {"cell": {"a": 6.693, "c": 6.749}, "sites": [["Ag", "1a", 0, 0, 0], ["U", "1b", 0, 0, 0.5], ["Br", "6k", 0.3275, 0, 0.2666]], "relaxed_in": "r²SCAN+rVV10", "starting_structure": "a guess, made by putting other elements into another crystal's structure, and relaxing or resizing it with learned potentials"}, "ground_state": {"method": "r²SCAN+rVV10", "program": "dft", "energy_above_hull_meV_per_atom": 5, "magnetic_order": "ferromagnetic", "kind_of_order_is_decided_in_this_method": false}, "notes_on_the_results": {"notes": ["In 10²¹ V/m², Vzz comes out as −1.42 (asymmetry 0.00) at U. That isn't given as a value, since the f shell may be partly filled, and this calculation can't be relied on for which of its orbitals are filled.", "By Löwdin's projections, Br's p orbital along the axis of Vzz holds 1.81 electrons, and the two across it 1.70 each on average. These counts move charge from anions to cations, so they compare only between sites with like neighbours, and to about 0.03 electron. In our tests an imbalance of under 0.2 electron followed the gradient poorly.", "The remaining notes are on the crystal's structure and ground state.", "The crystal's relaxation began in space group C2 with 8 atoms in the primitive cell, and ended within 0.03 Å of the higher symmetry of space group P-31m.", "The crystal lies 5 meV per atom above another structure of this formula, one from Alexandria in space group C2/m.", "The magnetic order is undecided, since the lowest states are too close to rank with confidence."]}, "run_times": {"this_property": ["r²SCAN+rVV10 single point with electric field gradients (8 atoms, 180 k-points, spin-polarised): 29 s on 16 vCPUs (Intel Xeon).", "r²SCAN+rVV10 single point (8 atoms, 180 k-points, spin-polarised): 43 s on 16 vCPUs (Intel Xeon).", "Together these used 19 vCPU-minutes."]}}